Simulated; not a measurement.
{"formula": "Ag3MnO4", "space_group": "C2/m", "property": "band gap", "method": {"name": "HSE06, without phonons or spin–orbit coupling", "program": "dft", "known_error": "In our tests HSE06 left no gap in two magnets that are measured to have one of about 1 eV or more."}, "notes": ["The calculation keeps the crystal's symmetry, so it could miss a gap that needs orbitals or charges to order, or atoms to pair.", "The remaining notes are on the crystal's structure and ground state.", "r²SCAN+U can choose the wrong magnetic order, or give one to a crystal that really has none."], "caution": "The crystal's structure or ground state is in some doubt; see the notes after the results.", "structure": {"cell": {"a": 6.577, "b": 10.604, "c": 2.938, "beta": 101.07}, "sites": [["Ag", "2a", 0, 0, 0], ["Ag", "4f", 0.25, 0.25, 0.5], ["Mn", "2b", 0, 0.5, 0], ["O", "4g", 0, 0.321, 0], ["O", "4i", 0.3057, 0, 0.4096]], "relaxed_in": "r²SCAN+U (U = 1.7 eV on Mn)", "starting_structure": "a calculated one from the Open Quantum Materials Database"}, "values": {"band_gap_eV": 0.0, "sizes_of_the_largest_moments_within_atomic_spheres_μB": {"Mn": 2.72, "O": 0.27, "Ag": 0.21}}, "ground_state": {"method": "r²SCAN+U", "program": "dft", "energy_above_hull_meV_per_atom": 65, "band_gap_eV": 0.0, "magnetic_order": "ferromagnetic"}, "notes_on_the_results": {"notes": ["It isn't counted as a half-metal in HSE06: the minority spin has a gap of 1.79 eV, but the Fermi level lies at or beyond its lower edge.", "The remaining notes are on the crystal's structure and ground state.", "The crystal's relaxation began in space group Cmmm with 8 atoms in the primitive cell, and didn't keep that symmetry.", "The crystal comes out as a metal with its U, which suits insulators: a U favours moments, and an order of charges or orbitals that would open a gap can be missed."]}, "run_times": {"this_property": ["HSE06 single point with band energies, 2 runs (8 atoms, 160 k-points, bands at 10 k-points, spin-polarised): 47 to 53 s each on 16 vCPUs (AMD EPYC).", "PBEsol+U single point, 6 runs (8 atoms, 36 k-points, spin-polarised): 6 to 9 s each on 4 vCPUs (AMD EPYC), summing to 46 s.", "PBEsol+U search for the lowest filling of the orbitals (8 atoms, 36 k-points, spin-polarised, light settings): 7 s on 4 vCPUs (AMD EPYC).", "Together these used 30 vCPU-minutes."]}}